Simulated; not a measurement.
{"formula": "Sc4Mg5Ag", "space_group": "P4/mmm", "property": "orbital make-up of the electronic states", "method": {"name": "r²SCAN, with Löwdin's projections of the states", "program": "our DFT code", "known_error": "In our tests on 61 crystals, our DFT code and VASP agreed within 0.05 eV on a centre and 1 point on a share nine times in ten, but another choice of orbitals often changes a share by 10 to 60% of itself, and typically moves a centre by 0.1 eV, or by 0.3 for an early metal's d and 0.7 for a metal's p."}, "notes": ["Our DFT code projects the states on free atoms' orbitals, made orthogonal by Löwdin's method, and our own script averages over energy, so counts and shares are approximate.", "A shell's centre is the mean energy of the middle 80% of its filled states, over all its element's atoms, and its marks are the means around their 10% and 90% points. Its count includes its share of the bonds, so a formally empty shell has one too.", "Energies are from the Fermi level, and states are counted down to −12 eV, or −17 for Sc 3d. A shell may have gaps between its marks, so its centre is a mean and needn't be a level. Weight in a distant band can pull a mark far out, and the centre too.", "Densities of states are of both spins, and are converged to about 5%, except beside narrow peaks and in dips. Those at the Fermi level are averaged over about 0.1 eV, so beside a steep edge they take in its tail.", "The rest of the states lies in shells that aren't named, such as most elements' outer s, or in no orbital, as between the atoms. Most metals' empty p shells aren't projected on, so their neighbours' counts and shares take in part of that weight.", "The d shell of Sc is wide enough to take in part of the neighbours' states, so its weight in the filled states and at the Fermi level can be too high."], "caution": "The crystal's structure or ground state is in some doubt; see the notes after the results.", "structure": {"cell": {"a": 3.491, "c": 18.216}, "sites": [["Sc", "2g", 0, 0, 0.1047], ["Sc", "2g", 0, 0, 0.3074], ["Mg", "1c", 0.5, 0.5, 0], ["Mg", "2h", 0.5, 0.5, 0.2066], ["Mg", "2h", 0.5, 0.5, 0.4162], ["Ag", "1b", 0, 0, 0.5]], "relaxed_in": "r²SCAN", "starting_structure": "a calculated one from the Alexandria database"}, "values": {"filled_shells": {"Sc 3d": {"electrons_per_atom": 2.1, "centre_eV": -0.87, "lower_mark_eV": -2.5, "upper_mark_eV": -0.1}, "Ag 4d": {"electrons_per_atom": 9.9, "centre_eV": -5.16, "lower_mark_eV": -5.6, "upper_mark_eV": -4.7}}, "states_at_the_fermi_level_per_eV_per_atom": 0.79, "mean_states_per_eV_per_atom_in_ranges_from_the_fermi_level": {"−1.5 to 0 eV": 0.73, "−0.3 to 0 eV": 1.07, "0 to 0.3 eV": 0.52, "0 to 1.5 eV": 0.8}, "shares_at_the_fermi_level_percent": {"Sc 3d": 72, "the rest": 28}, "states_at_the_fermi_level_per_eV_per_atom_of_its_element": {"Sc 3d": 1.41, "Ag 4d": 0.021}}, "ground_state": {"method": "r²SCAN", "program": "our DFT code", "energy_above_hull_meV_per_atom": 21, "magnetic_order": "antiferromagnetic", "kind_of_order_is_decided_in_this_method": false}, "notes_on_the_results": {"notes": ["Within 1.5 eV of the Fermi level the density of states, per eV and atom and averaged over about 0.1 eV, is highest (1.11) at −0.20 eV. It stays above half of that from −1.18 to +0.08 eV. Within 1.5 eV of the Fermi level it is lowest (0.44) at the lower end of that range.", "The remaining notes are on the crystal's structure and ground state.", "The magnetic order is undecided, since the lowest states are too close to rank with confidence. DFT often gives a metal weak moments that the real one lacks, so this one's may not be real."]}, "run_times": {"this_property": ["Our DFT code, r²SCAN single point with density of states (20 atoms, 300 k-points, 1,083-point k-mesh for the density of states, spin-polarised): 2.0 min on 16 vCPUs (AMD EPYC)."]}}